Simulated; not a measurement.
{"formula": "Y2Mn12As7", "space_group": "P-6", "property": "relaxed structure and formation energy", "method": {"name": "r²SCAN", "program": "dft", "known_error": "On magnetic metals in our tests, it missed measured formation enthalpies by 0.08 eV per atom and volumes by 2% on average. Its competing phases and elements may have used any of our builds. Put on one zero, their energies agreed within 0.13 meV per atom in nine of ten, but about one magnetic run in fifty ended in another state."}, "notes": ["The hull is built from a list of measured and predicted phases of these elements, in the same method. Most of those were relaxed by a learned potential and then loosely by DFT, which in a few left the potential's cell as it was.", "In our tests the cohesive energies of 22 transition metals missed by 0.4 eV per atom on average, and a compound carries its elements' errors in proportion.", "The states at the Fermi level are averaged over about 0.1 eV.", "A label such as Y1 counts that element's sites, in the structure's order.", "Our list of phases has no other structure of this formula, so none was compared.", "r²SCAN can give a metal moments that are too large, or that the real one lacks, and can choose the wrong order.", "r²SCAN's large moments on Mn made several metals' volumes over 5% too large in our tests."], "caution": "Some of these results are doubtful; see the notes after them.", "structure": {"cell": {"a": 10.106, "c": 3.849}, "sites": [["Y", "1a", 0, 0, 0], ["Y", "1d", "1/3", "2/3", 0.5], ["Mn", "3j", 0.0994, 0.3786, 0], ["Mn", "3j", 0.3895, 0.2191, 0], ["Mn", "3k", 0.0517, 0.7614, 0.5], ["Mn", "3k", 0.5342, 0.1038, 0.5], ["As", "1e", "2/3", "1/3", 0], ["As", "3j", 0.0876, 0.6182, 0], ["As", "3k", 0.2447, 0.044, 0.5]], "relaxed_in": "r²SCAN", "before_relaxation": {"source": "a guess, made by putting other elements into another crystal's structure, and relaxing or resizing it with learned potentials", "space_group": "P-6", "cell": {"a": 10.202, "c": 3.824}, "sites": [["Y", "1a", 0, 0, 0], ["Y", "1d", "1/3", "2/3", 0.5], ["Mn", "3j", 0.0949, 0.3655, 0], ["Mn", "3j", 0.3901, 0.2305, 0], ["Mn", "3k", 0.056, 0.7583, 0.5], ["Mn", "3k", 0.5145, 0.0921, 0.5], ["As", "1e", "2/3", "1/3", 0], ["As", "3j", 0.0908, 0.6124, 0], ["As", "3k", 0.2415, 0.0507, 0.5]]}}, "values": {"formation_energy_eV_per_atom": -0.567, "energy_above_hull_meV_per_atom": 40, "cohesive_energy_eV_per_atom": 3.76, "band_gap_eV": 0.0, "states_at_fermi_level_per_eV_per_atom": 0.51, "unenhanced_sommerfeld_coefficient_mJ_per_K2_per_mol_of_atoms": 1.21, "density_g_per_cm3": 6.64, "volume_Å3_per_atom": 16.21, "magnetic_order": "antiferromagnetic", "kind_of_order_is_decided_in_this_method": true, "net_moment_μB_per_formula_unit": 0.0, "dimensions_of_bonding": 3, "is_polar": false, "nearest_neighbours_Å": {"Mn–As": 2.44, "Y–As": 2.98}, "neighbours": {"Y1": "6 As at 2.99 Å and 12 Mn (6 at 3.32, 3 at 3.42 and 3 at 3.44 Å) [YAs₆ trigonal prism]", "Y2": "6 As at 2.98 Å and 9 Mn (6 at 3.30 and 3 at 3.43 Å) [YAs₆ trigonal prism]", "Mn1 and Mn3": "4 As at 2.48 to 2.54 Å, 5 Mn at 2.77 to 3.04 Å and 3 Y at 3.30 to 3.44 Å [MnAs₄ tetrahedron, angles 99 to 115°]", "Mn2": "4 As (1 at 2.44, 2 at 2.53 and 1 at 2.57 Å), 7 Mn at 2.77 to 2.98 Å and 1 Y at 3.42 Å [MnAs₄ tetrahedron, angles 97 to 117°]", "Mn4": "5 As (1 at 2.67, 2 at 2.72 and 2 at 2.79 Å) and 7 Mn at 2.90 to 3.04 Å", "As1": "9 Mn (3 at 2.44 and 6 at 2.79 Å)", "As2": "7 Mn at 2.48 to 2.72 Å and 2 Y at 2.98 Å", "As3": "7 Mn at 2.52 to 2.67 Å and 2 Y at 2.99 Å"}, "shortest_distances_of_other_pairs_Å": {"Y–Y": 3.85}, "lowest_mixture_of_other_formulas": [{"formula": "Mn2As", "space_group": "P4/nmm", "share_of_atoms": 0.429, "formation_energy_eV_per_atom": -0.364, "structure_is_from": "the Materials Project"}, {"formula": "Mn3As", "space_group": "Cmcm", "share_of_atoms": 0.381, "formation_energy_eV_per_atom": -0.275, "structure_is_from": "the Materials Project"}, {"formula": "YAs", "space_group": "Fm-3m", "share_of_atoms": 0.191, "formation_energy_eV_per_atom": -1.816, "structure_is_from": "the Materials Project"}], "energy_above_that_mixture_meV_per_atom": 40}, "notes_on_the_results": {"notes": ["DFT reaches this structure both by itself and after a learned potential has taken the relaxation's first steps. No distortion of lower symmetry was looked for, except any that an order of spins or orbitals brings, so the crystal may be unstable against one.", "Through its 6 As, each Y shares faces with 2 Y, edges with 12 Mn, and corners with 18 Mn. Through their 4 As, Mn1 and Mn3 each share edges with 3 Y and 5 Mn, and corners with 2 Y and 14 Mn (Mn–As–Mn 99 to 141°). Through its 4 As, Mn2 shares edges with 1 Y and 7 Mn, and corners with 4 Y and 12 Mn (Mn–As–Mn 99 to 141°). Through its 5 As, Mn4 shares edges with 1 Y and 11 Mn, and corners with 4 Y and 12 Mn (Mn–As–Mn 110 to 138°).", "The formation energy is relative to hcp Y (ferromagnetic in r²SCAN, unlike the real metal; the moments lower that metal by about 40 meV per Y atom), antiferromagnetic δ-Mn (lower in r²SCAN than its usual form) and black As (not its usual form).", "A non-collinear magnetic order, of which none was calculated, is likely to be lower.", "In its magnetic order, a distortion shifts atoms by up to 0.04 Å, which is averaged out in the structure that is given."]}, "run_times": {"relaxation_and_ground_state": ["The learned potential PET-OMat, first guess at the structure, which DFT may not use (21 atoms): 7 s on 4 vCPUs (AMD EPYC).", "r²SCAN single point, 2 runs (21 atoms, spin-polarised): 67 s (54 k-points) and 92 s (63 k-points) on 4 vCPUs (Intel Xeon).", "r²SCAN single point, 188 runs (spin-polarised): from 18 s (21 atoms, 160 k-points, light settings) to 5.4 min (42 atoms, 140 k-points) on 16 vCPUs, summing to 3.6 h.", "r²SCAN relaxation, 12 runs (spin-polarised): from 28 s (21 atoms, 63 k-points, 4 steps) to 4.3 min (42 atoms, 72 k-points, 6 steps) on 16 vCPUs, summing to 22 min.", "r²SCAN single point with band energies (42 atoms, 140 k-points, bands at 124 k-points, spin-polarised): 11 min on 16 vCPUs (Intel Xeon).", "Together these used 66 vCPU-hours."]}}